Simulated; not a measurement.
{"formula": "Rb2SnTeS2", "space_group": "C2/m", "property": "spin–orbit splittings at the band edges", "method": {"name": "r²SCAN with spin–orbit coupling", "program": "dft", "known_error": "In our tests on 11 semiconductors with no atom heavier than tellurium, r²SCAN's split-off energies were typically 5% under the measured ones (in Carrier and Wei, arXiv:cond-mat/0403409), while its gaps are usually too narrow, and its spin splittings have had only one test against measurement (Sakano et al., arXiv:1205.3005)."}, "notes": ["The bands, and so the gap, were made self-consistent with spin–orbit coupling, with no atom moved.", "The crystal has an inversion, which with time reversal keeps every level twofold, so no band's spins are split.", "Coordinates of k are in the reciprocal axes of the conventional cell.", "The remaining notes are on the crystal's structure and ground state.", "The gap in r²SCAN+rVV10 is typically 20 to 30% too narrow, by our tests."], "structure": {"cell": {"a": 14.165, "b": 7.183, "c": 10.35, "beta": 126.28}, "sites": [["Rb", "4i", 0.0734, 0, 0.3634], ["Rb", "4i", 0.2732, 0, 0.1436], ["Sn", "4i", 0.377, 0, 0.8097], ["Te", "4i", 0.3973, 0, 0.5682], ["S", "4g", 0, 0.2453, 0], ["S", "4i", 0.1963, 0, 0.7701]], "relaxed_in": "r²SCAN+rVV10", "starting_structure": "a calculated one from the Open Quantum Materials Database"}, "values": {"r²SCAN_gap_without_the_coupling_eV": 1.99, "r²SCAN_gap_with_the_coupling_eV": 1.94, "valence_top_at": "zone-boundary point k = (1, 0, 0)", "conduction_bottom_at": "Γ", "valence_spin_splitting_meV": 0, "valence_spin_splitting_coefficient_α_eV_Å": 0, "conduction_spin_splitting_meV": 0, "conduction_spin_splitting_coefficient_α_eV_Å": 0}, "ground_state": {"method": "r²SCAN+rVV10", "program": "dft", "energy_above_hull_meV_per_atom": 5, "magnetic_order": "none"}, "notes_on_the_results": {"notes": ["Without the coupling, the valence edge at the zone-boundary point k = (1, 0, 0) has three levels within 534 meV. With it, the second pair of levels there lies 428 meV lower than the first, and the third 688 meV lower. The closest fit to one threefold level has a split-off energy of 326 meV. That doesn't count as a value, since levels so far apart may be unrelated, and fit by chance.", "Without the coupling, the conduction edge isn't a threefold level that lies clear of the other bands, so it gets no split-off energy.", "The remaining notes are on the crystal's structure and ground state.", "The crystal's relaxation began in space group P-1 with 12 atoms in the primitive cell, and ended within 0.03 Å of the higher symmetry of space group C2/m."]}, "run_times": {"this_property": ["r²SCAN single point (12 atoms, 36 k-points): 27 s on 4 vCPUs (Intel Xeon).", "r²SCAN single point (12 atoms, 120 k-points): 27 s on 16 vCPUs (Intel Xeon).", "r²SCAN single point with band energies, 2 runs (12 atoms, 36 k-points): 18 s (bands at 120 k-points) and 21 s (bands at 52 k-points) on 16 vCPUs (Intel Xeon).", "r²SCAN single point with band energies (12 atoms, 36 k-points, bands at 15 k-points): 31 s on 4 vCPUs (Intel Xeon).", "r²SCAN+SOC single point with band energies (12 atoms, 36 k-points, with a search for the band edges over many further k-points): 17 s on 16 vCPUs (Intel Xeon).", "Together these used 26 vCPU-minutes."]}}